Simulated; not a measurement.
{"material": "amorphous In₂O₃", "defect": "interstitial Ni", "method": "These results are calculated by density functional theory, in the hybrid HSE06 unless a key names another functional. The film is modelled by 6 periodic cells, with no surface, which were chosen from 8 for a low energy and a wide gap. First the learned potential PET-MAD-S 1.6 quenched them from the melt at about 60 K/ps, with springs to keep hot anions from pairing. r²SCAN then aged each by keeping whichever of over 100 local disturbances lowered it, and r²SCAN+rVV10 relaxed it to zero stress. Plain r²SCAN then relaxed its atoms once more. Each site is a random hollow of a cell. The film only relaxes about the defect, and isn't melted or annealed with it, so an impurity that was there during growth may be bonded otherwise. The search can move the defect by a bond or more, and to another place at each charge. Our plane-wave PAW DFT code relaxed each charge at fixed volume and spin, first in r²SCAN (500 eV) from distorted starts and from the neighbouring charges' structures, and then in HSE06 (450 eV) from the best of those, and at some sites also from the bond that two holes make in the cell with nothing added, at the k-point (¼, ¼, ¼), with Γ too for the band edges. Spin–orbit coupling and zero-point motion are left out. Charged cells have Kumagai and Oba's correction, and vertical levels that of Gake et al., both in our own code, with the film's dielectric constants from perturbation theory in r²SCAN, at Γ in one to three of its cells. A carrier that is trapped away from the defect gets a point charge of its own, even in a neutral cell. Where such a neutral has one pair and no spin, the defect's point charge is shifted by the dipole of the ions' moves. With a distant carrier the correction is rough, and can be off by more than the error stated below.", "known_error": "In our tests, mostly on vacancies, H and main-group guests in oxides and nitrides, a site's thermodynamic level in HSE06 moved by 0.05 eV in VASP at the same structures (root mean square), by 0.2 in a cell four times as large, and by 0.2 with 60% more starts, which moved a mean of six sites by 0.1. Most hardly moved, and a few by 1 eV or more. Those starts moved HSE06's vertical levels by 0.4 eV, and formation energies in both HSE06 and r²SCAN by 0.2, apart from two sites in Si₃N₄. Where we compared them, HSE06's gaps of such cells lay from about 1.5 eV under measured ones (SiO₂ and AlN) to about 1 over (Nb₂O₅), so whether a level near an edge is in a real film's gap isn't settled.", "check_against_measurements": "In HSE06, eleven vertical levels in amorphous oxides were 0.9 eV from measured absorption, photoemission and detrapping energies (root mean square), which misses our bar of 0.6, though an absorption also has the attraction that these leave out. The error in a change was 1.2 eV, against 2.1 for predicting none. HSE06's thermodynamic levels in two silicate glasses failed against redox potentials in melts: under 80% of pairs were in order, and changes were worse than predicting none. A melt compensates each charge and these cells don't, and the errors follow the defect's charge, by about 1 eV for each unit.", "definitions": "A level is the Fermi level at which two relaxed charges are equal in energy, whatever barrier lies between them. A vertical level keeps the atoms of its first charge, and has no attraction between electron and hole. Each method's edges are its own highest filled and lowest empty levels of the same cell with nothing added. They can be tail states, and they and the film's own traps can lie on the miscoordinated atoms that a fast quench leaves. U is the level at which a charge gains an electron less that at which it loses one. It is given only at sites where every carrier is on or beside the defect, and the spin on the Ni changes in both steps with no bond between anions made or broken, so its mean needn't be the difference of the mean levels. A carrier counts as spread if under about half of it lies in a sphere of 15 atoms' volume. So small a cell can't hold a shallow, hydrogen-like state. A state with no unpaired electron is spin-restricted. Some vertical levels' final states were also tried with two unpaired electrons, of parallel or opposed spins, and the lowest that is on or beside the defect counts. Each method has its own state of each charge, which is the lowest that it found before any correction, except that one with a spread carrier has to be 0.7 eV lower to count, and one with a carrier trapped elsewhere 0.5 eV. Charges that weren't tried can be lower, as the film itself can trap further carriers. A bond is any contact within 0.45 Å of the covalent radii's sum that no third atom bridges at over 80°. But two cations, or two anions, that have two N or O neighbours in common count as bonded only if they share a filled orbital near the gap. Formation energies have the Fermi level at the method's own valence edge, and exchange atoms with fcc Ni. They leave out what the glass itself gained, where undoing the defect shows a gain. If the Ni held all the change, its formal valence would be the charge. An atom's spin or share is that in its Voronoi cell. Where a state lists contacts between the film's cations, two that have an N or O neighbour in common appear only if they share a filled orbital near the gap. A real bond can be missing from that list.", "charges_tried": ["+4", "+3", "+2", "+1", "0"], "site": "4 of 6", "place_angstrom": [3.32, 3.78, 8.01], "the_host_cells_atoms_by_number_of_bonds_in_r2scan": {"In": {"5": 16, "6": 25, "7": 1}, "O": {"3": 15, "4": 48}}, "structure_before_relaxing_made_from_the_r2scan_host": {"lattice_angstrom": [[11.065, -0.025, -0.082], [-0.024, 11.405, -0.085], [-0.082, -0.088, 11.053]], "positions_angstrom": {"In1": [8.84, 1.53, 5.08], "In2": [5.05, 3.74, 8.71], "In3": [10.46, 8.5, 9.75], "In4": [7.04, 4.01, 0.15], "In5": [0.55, 2.25, 2.66], "In6": [8.77, 4.31, 2.78], "In7": [9.03, 1.55, -0.04], "In8": [5.13, 9.48, 7.34], "In9": [0.95, 8.67, 1.76], "In10": [2.78, 7.56, 5.02], "In11": [10.3, 5.1, -0.12], "In12": [3.5, 0.3, 2.47], "In13": [4.04, 6.33, 2.35], "In14": [6.45, 11.08, 4.79], "In15": [0.79, 10.84, 4.86], "In16": [10.57, 0.5, 8.07], "In17": [8.68, 9.42, 6.64], "In18": [0.68, 5.56, 2.95], "In19": [6.05, 3.69, 5.42], "In20": [9.14, 5.66, 5.47], "In21": [1.12, 0.3, 11.08], "In22": [3.44, 1.23, 5.98], "In23": [7.94, 6.73, 8.48], "In24": [7.13, 9.77, 10.16], "In25": [9.36, 10.49, 2.14], "In26": [3.61, 3.4, 1.03], "In27": [8.83, 3.24, 8.22], "In28": [1.51, 9.59, 7.67], "In29": [0.26, 3.2, 5.63], "In30": [6.09, 9.17, 1.9], "In31": [4.16, 6.69, 7.74], "In32": [2.34, 1.89, 8.66], "In33": [6.37, 7.32, 4.93], "In34": [6.74, 1.19, 2.37], "In35": [3.03, 4.42, 5.59], "In36": [4.85, 0.81, 10.42], "In37": [8.91, 7.4, 1.44], "In38": [6.61, 1.07, 7.85], "In39": [2.28, 6.29, -0.33], "In40": [5.52, 6.6, 10.56], "In41": [0.46, 5.95, 7.73], "In42": [3.27, 9.35, 10.58], "O43": [2.46, 5.11, 1.43], "O44": [6.79, 9.26, 5.71], "O45": [5.92, 10.83, 8.83], "O46": [1.77, 0.32, 7.19], "O47": [2.2, 1.81, 1.49], "O48": [1.46, 8.16, 10.7], "O49": [3.85, 5.66, 9.51], "O50": [8.24, 0.14, 3.56], "O51": [5.25, 4.88, 1.05], "O52": [11.07, 9.81, 3.15], "O53": [3.38, 8.84, 8.47], "O54": [11.06, 6.64, 1.18], "O55": [1.44, 3.82, 3.94], "O56": [8.21, 5.45, 1.16], "O57": [10.47, 10.43, 6.42], "O58": [7.01, 3.02, 7.22], "O59": [8.24, 7.32, 6.39], "O60": [6.63, 5.13, 9.47], "O61": [3.58, 2.87, 10.08], "O62": [9.71, 6.15, 3.46], "O63": [7.8, 11.31, 0.62], "O64": [2.48, 11.9, 4.15], "O65": [3.86, 5.81, 4.33], "O66": [0.76, 5.15, 9.63], "O67": [1.99, 7.34, 3.07], "O68": [10.56, 0.79, 1.21], "O69": [7.02, 8.07, 0.27], "O70": [0.31, 10.41, 9.38], "O71": [11.19, 5.28, 5.73], "O72": [10.65, 3.9, 1.74], "O73": [10.04, 2.18, 6.87], "O74": [2.97, 0.06, 9.98], "O75": [0.15, 7.96, 7.95], "O76": [4.93, 11.21, 6.18], "O77": [8.68, 1.02, 8.98], "O78": [7.92, 2.69, 1.58], "O79": [5.33, 7.76, 3.17], "O80": [5.12, 10.16, 11.28], "O81": [4.01, 7.57, 0.57], "O82": [4.88, 1.68, 1.44], "O83": [0.49, 1.75, 9.63], "O84": [9.27, 5.19, 7.66], "O85": [5.41, 10.93, 2.96], "O86": [4.22, 2.85, 4.88], "O87": [8.98, 3.46, 10.27], "O88": [7.91, 0.17, 6.43], "O89": [4.85, 4.81, 6.9], "O90": [4.44, 1.85, 7.85], "O91": [9.27, 6.75, 10.09], "O92": [8.03, 8.84, 2.69], "O93": [10.06, 9.13, 0.68], "O94": [2.37, 6.24, 6.73], "O95": [9.25, 3.55, 4.64], "O96": [10.9, 1.33, 4.36], "O97": [4.63, 7.86, 6.05], "O98": [5.95, 7.7, 8.6], "O99": [6.3, 2.27, 9.95], "O100": [6.77, 1.96, 4.41], "O101": [7.1, 5.35, 4.65], "O102": [8.53, 9.07, 8.74], "O103": [2.01, 3.03, 6.82], "O104": [2.29, 10.34, 1.26], "O105": [1.96, 9.29, 5.66], "Ni106": [3.32, 3.78, 8.01]}}, "gap_in_hse06_ev": 2.11, "gap_in_r2scan_ev": 1.12, "levels": [{"charges": "+4/+3", "above_valence_edge_in_hse06_ev": 0.02, "below_conduction_edge_in_hse06_ev": 2.1, "above_valence_edge_in_r2scan_ev": -0.28}, {"charges": "+3/+2", "above_valence_edge_in_hse06_ev": 0.74, "below_conduction_edge_in_hse06_ev": 1.37, "above_valence_edge_in_r2scan_ev": 0.54}, {"charges": "+2/+1", "above_valence_edge_in_hse06_ev": null, "below_conduction_edge_in_hse06_ev": null, "notes_on_hse06": ["Here there is no value, as a carrier is spread over the cell at charge +1."]}, {"charges": "+1/0", "above_valence_edge_in_hse06_ev": null, "below_conduction_edge_in_hse06_ev": null, "notes_on_hse06": ["Here there is no value, as a carrier is spread over the cell at charge +1 and 0."]}], "vertical_levels": [{"from_charge": "+4", "to_charge": "+3", "above_valence_edge_in_hse06_ev": 1.6, "below_conduction_edge_in_hse06_ev": 0.51}, {"from_charge": "+3", "to_charge": "+2", "above_valence_edge_in_hse06_ev": 2.09, "below_conduction_edge_in_hse06_ev": 0.02}, {"from_charge": "+2", "to_charge": "+3", "above_valence_edge_in_hse06_ev": -0.55, "below_conduction_edge_in_hse06_ev": 2.67, "notes_on_hse06": ["Here it lies within the valence band."]}], "u_by_charge_in_hse06_ev": {"+3": 0.72}, "gained_by_the_glass_itself_in_hse06_ev": 0.49, "gained_by_the_glass_itself_in_r2scan_ev": 0.68, "states_in_hse06": [{"charge": "+4", "unpaired_electrons": 0, "carriers": "on or beside the defect", "lowest_of_the_charges_tried_at_fermi_levels": "below 0.02 eV", "formation_energy_in_r2scan_ev": -3.05, "correction_included_in_hse06_ev": 1.98, "bonds_of_the_added_Ni": "O at 1.84, O at 1.88, O at 1.88, O at 1.88, O at 1.92, O at 1.95 Å", "other_minima": [{"uncorrected_energy_over_this_in_hse06_ev": -0.35, "unpaired_electrons": 2, "carriers": "some trapped elsewhere in the film"}, {"uncorrected_energy_over_this_in_hse06_ev": 0.26, "unpaired_electrons": 2}], "unpaired_electrons_tried_in_either_method": [0, 2, 4], "starts": {"HSE06": 3, "r²SCAN": 33}, "largest_force_ev_per_angstrom": 0.033, "relaxed_positions_of_atoms_that_moved_over_0.15_angstrom": {"In1": [8.9, 1.63, 4.96], "In2": [5.28, 3.49, 8.47], "In3": [10.47, 8.54, 9.89], "In4": [7.07, 4.14, 0.01], "In6": [8.6, 4.14, 2.75], "In8": [5.31, 9.31, 7.4], "In10": [0.94, 7.98, 4.73], "In14": [6.84, 10.42, 4.54], "In15": [0.9, 11.05, 4.99], "In16": [10.39, 0.46, 8.21], "In17": [8.87, 9.36, 6.78], "In18": [0.86, 5.42, 2.86], "In19": [6.14, 3.87, 5.29], "In20": [9.05, 5.78, 5.33], "In21": [1.1, 0.45, 11.13], "In22": [3.81, 0.89, 5.95], "In23": [7.72, 6.6, 8.2], "In24": [7.16, 9.55, 10.16], "In26": [3.68, 3.43, 0.73], "In27": [8.83, 3.15, 8.09], "In28": [1.51, 9.94, 7.8], "In29": [0.19, 3.4, 5.92], "In30": [5.82, 9.24, 1.87], "In31": [2.94, 7.38, 7.57], "In33": [5.93, 7.05, 5.03], "In34": [6.65, 1.34, 2.38], "In35": [3.15, 4.31, 5.47], "In36": [5.04, 0.64, 10.29], "In37": [8.35, 7.36, 1.89], "In38": [6.7, 0.8, 7.54], "In39": [2.1, 6.39, -0.1], "In40": [5.31, 6.63, 10.36], "In41": [-0.11, 6.21, 8.0], "In42": [3.17, 9.43, 10.66], "O43": [2.65, 5.03, 1.58], "O44": [7.02, 8.78, 5.89], "O45": [6.08, 10.77, 8.81], "O46": [1.97, 0.43, 7.01], "O47": [2.16, 1.96, 1.49], "O48": [1.37, 8.31, 10.86], "O49": [3.33, 6.14, 9.28], "O50": [8.22, 0.35, 3.45], "O51": [5.25, 4.99, 0.78], "O52": [11.13, 9.61, 3.46], "O53": [3.41, 9.22, 8.55], "O54": [11.36, 6.39, 1.0], "O55": [1.48, 3.9, 4.29], "O56": [8.44, 5.45, 1.01], "O57": [10.65, 10.41, 6.6], "O58": [6.96, 2.88, 7.11], "O59": [9.25, 7.28, 6.83], "O60": [6.53, 5.17, 9.28], "O61": [3.29, 3.49, 9.64], "O62": [7.95, 6.08, 3.56], "O63": [7.82, 11.2, 0.51], "O64": [2.63, 11.89, 4.17], "O65": [4.67, 5.34, 4.34], "O66": [0.98, 5.07, 9.51], "O69": [6.88, 7.98, 0.46], "O70": [0.31, 10.47, 9.52], "O71": [10.86, 6.34, 4.39], "O72": [10.62, 3.89, 1.9], "O73": [10.01, 1.99, 6.79], "O74": [2.99, 0.29, 10.1], "O75": [0.85, 7.99, 8.24], "O76": [5.38, 11.0, 6.05], "O77": [8.53, 1.09, 8.9], "O78": [7.87, 2.67, 1.34], "O84": [9.91, 4.65, 7.06], "O86": [4.44, 2.7, 5.21], "O87": [8.99, 3.48, 10.1], "O88": [8.08, -0.02, 6.15], "O89": [4.05, 4.71, 7.35], "O90": [4.52, 1.54, 7.96], "O91": [9.53, 6.55, 9.51], "O92": [7.75, 9.17, 2.89], "O93": [9.91, 8.79, 0.98], "O94": [1.82, 5.72, 6.96], "O95": [9.52, 3.74, 4.61], "O97": [4.5, 7.73, 6.36], "O98": [6.23, 7.93, 8.85], "O99": [6.14, 2.39, 10.04], "O100": [7.19, 2.78, 3.92], "O101": [7.03, 5.62, 6.2], "O102": [8.8, 9.34, 8.88], "O103": [1.89, 3.33, 7.26], "O105": [1.97, 9.24, 5.84], "Ni106": [2.53, 4.71, 8.37]}}, {"charge": "+3", "unpaired_electrons": 1, "carriers": "on or beside the defect", "lowest_of_the_charges_tried_at_fermi_levels": "above 0.02 eV and below 0.74 eV", "formation_energy_in_r2scan_ev": -3.34, "correction_included_in_hse06_ev": 1.25, "bonds_of_the_added_Ni": "O at 1.86, O at 1.89, O at 1.91, O at 1.92, O at 2.00 Å", "atoms_with_most_spin": [{"atom": "Ni106", "spin": 0.94}, {"atom": "O61", "spin": 0.12, "from_the_added_atom_angstrom": 2.0, "bonds": "Ni at 2.00, In at 2.09, In at 2.16, In at 2.28 Å"}], "other_minima": [{"uncorrected_energy_over_this_in_hse06_ev": 0.47, "unpaired_electrons": 3}], "unpaired_electrons_tried_in_either_method": [1, 3], "starts": {"HSE06": 2, "r²SCAN": 44}, "largest_force_ev_per_angstrom": 0.022, "relaxed_positions_of_atoms_that_moved_over_0.15_angstrom": {"In1": [8.88, 1.63, 4.95], "In2": [5.27, 3.48, 8.49], "In3": [10.49, 8.51, 9.91], "In4": [7.07, 4.12, 0.01], "In6": [8.58, 4.13, 2.75], "In7": [8.91, 1.5, -0.12], "In8": [5.31, 9.31, 7.39], "In9": [0.91, 8.71, 1.91], "In10": [1.26, 7.57, 4.98], "In14": [6.84, 10.4, 4.54], "In15": [0.84, 10.98, 4.9], "In16": [10.43, 0.44, 8.19], "In17": [8.88, 9.35, 6.78], "In18": [0.82, 5.38, 2.85], "In19": [6.12, 3.87, 5.3], "In20": [9.07, 5.8, 5.3], "In22": [3.78, 0.89, 5.95], "In23": [7.73, 6.59, 8.2], "In24": [7.16, 9.54, 10.17], "In26": [3.69, 3.41, 0.78], "In27": [8.85, 3.15, 8.07], "In28": [1.54, 9.86, 7.74], "In29": [0.21, 3.33, 5.88], "In30": [5.8, 9.21, 1.86], "In31": [3.09, 7.2, 7.65], "In33": [5.97, 7.03, 5.02], "In36": [5.03, 0.64, 10.28], "In37": [8.37, 7.36, 1.91], "In38": [6.7, 0.8, 7.54], "In39": [2.1, 6.41, -0.03], "In40": [5.35, 6.62, 10.43], "In41": [-0.07, 6.19, 7.98], "O43": [2.65, 5.02, 1.6], "O44": [7.04, 8.77, 5.9], "O45": [6.09, 10.75, 8.8], "O46": [1.98, 0.4, 7.04], "O48": [1.36, 8.32, 10.94], "O49": [3.37, 6.09, 9.42], "O50": [8.21, 0.35, 3.45], "O51": [5.28, 4.97, 0.83], "O53": [3.42, 9.13, 8.54], "O54": [11.35, 6.37, 1.01], "O55": [1.46, 3.9, 4.27], "O56": [8.44, 5.44, 1.02], "O57": [10.65, 10.39, 6.6], "O58": [6.97, 2.88, 7.11], "O59": [9.29, 7.26, 6.82], "O60": [6.54, 5.16, 9.3], "O61": [3.38, 3.32, 9.76], "O62": [7.87, 6.07, 3.57], "O63": [7.83, 11.19, 0.52], "O65": [4.68, 5.34, 4.37], "O66": [0.97, 5.08, 9.54], "O69": [6.89, 7.96, 0.47], "O71": [10.73, 6.48, 4.18], "O72": [10.6, 3.86, 1.88], "O73": [10.0, 1.97, 6.78], "O74": [3.0, 0.23, 10.08], "O75": [0.94, 7.91, 8.29], "O76": [5.36, 10.99, 6.04], "O77": [8.56, 1.06, 8.88], "O78": [7.88, 2.66, 1.34], "O84": [9.96, 4.64, 7.03], "O86": [4.38, 2.75, 5.28], "O87": [8.99, 3.47, 10.09], "O88": [8.07, -0.02, 6.15], "O89": [4.03, 4.78, 7.43], "O90": [4.54, 1.53, 7.95], "O91": [9.54, 6.52, 9.48], "O92": [7.73, 9.17, 2.89], "O93": [9.87, 8.74, 0.95], "O94": [1.8, 6.07, 6.39], "O95": [9.5, 3.74, 4.6], "O97": [4.51, 7.74, 6.33], "O98": [6.22, 7.9, 8.85], "O100": [7.15, 2.77, 3.92], "O101": [7.06, 5.61, 6.22], "O102": [8.8, 9.29, 8.89], "O103": [1.85, 3.4, 7.27], "Ni106": [2.55, 4.65, 8.53]}}, {"charge": "+2", "unpaired_electrons": 2, "carriers": "on or beside the defect", "lowest_of_the_charges_tried_at_fermi_levels": "above 0.74 eV", "formation_energy_in_r2scan_ev": -2.8, "correction_included_in_hse06_ev": 0.65, "bonds_of_the_added_Ni": "O at 2.00, O at 2.03, O at 2.04, O at 2.06, O at 2.16 Å", "atoms_with_most_spin": [{"atom": "Ni106", "spin": 1.72}], "unpaired_electrons_tried_in_either_method": [0, 2], "starts": {"HSE06": 1, "r²SCAN": 20}, "largest_force_ev_per_angstrom": 0.014, "relaxed_positions_of_atoms_that_moved_over_0.15_angstrom": {"In1": [8.87, 1.63, 4.94], "In2": [5.27, 3.49, 8.5], "In4": [7.09, 4.11, 0.01], "In6": [8.57, 4.15, 2.75], "In7": [8.89, 1.51, -0.14], "In8": [5.3, 9.32, 7.34], "In9": [0.9, 8.67, 1.91], "In10": [1.41, 7.48, 5.08], "In13": [4.09, 6.32, 2.51], "In14": [6.85, 10.4, 4.51], "In16": [10.47, 0.43, 8.17], "In17": [8.91, 9.31, 6.76], "In18": [0.83, 5.39, 2.87], "In19": [6.1, 3.87, 5.35], "In20": [9.13, 5.77, 5.33], "In22": [3.77, 0.86, 5.91], "In23": [7.72, 6.59, 8.22], "In24": [7.13, 9.54, 10.13], "In26": [3.69, 3.42, 0.77], "In27": [8.89, 3.14, 8.07], "In28": [1.58, 9.74, 7.71], "In29": [0.23, 3.28, 5.85], "In30": [5.77, 9.2, 1.83], "In31": [3.54, 6.9, 7.64], "In32": [2.43, 1.71, 8.57], "In33": [6.1, 7.01, 4.96], "In34": [6.63, 1.35, 2.39], "In35": [3.13, 4.29, 5.53], "In36": [5.04, 0.65, 10.28], "In37": [8.39, 7.39, 1.88], "In38": [6.71, 0.8, 7.52], "In39": [2.1, 6.42, -0.03], "In40": [5.34, 6.61, 10.48], "In41": [-0.05, 6.18, 8.03], "O43": [2.65, 5.04, 1.57], "O44": [7.08, 8.78, 5.86], "O45": [6.07, 10.76, 8.76], "O46": [2.02, 0.3, 7.04], "O48": [1.37, 8.32, 10.93], "O49": [3.46, 6.09, 9.52], "O50": [8.2, 0.37, 3.42], "O51": [5.3, 4.95, 0.86], "O54": [11.33, 6.45, 1.1], "O55": [1.49, 3.89, 4.23], "O56": [8.44, 5.45, 1.03], "O57": [10.65, 10.39, 6.55], "O58": [7.0, 2.88, 7.12], "O59": [9.25, 7.23, 6.84], "O60": [6.53, 5.15, 9.32], "O61": [3.41, 3.24, 9.75], "O62": [7.94, 6.12, 3.59], "O63": [7.83, 11.19, 0.47], "O65": [4.69, 5.32, 4.36], "O67": [2.12, 7.26, 3.12], "O69": [6.9, 7.97, 0.43], "O71": [10.84, 6.43, 4.3], "O73": [10.0, 1.95, 6.76], "O75": [0.63, 8.02, 8.31], "O76": [5.36, 10.98, 6.0], "O77": [8.59, 1.05, 8.86], "O78": [7.88, 2.66, 1.35], "O81": [4.0, 7.66, 0.7], "O84": [10.03, 4.61, 7.04], "O86": [4.42, 2.67, 5.17], "O87": [8.99, 3.48, 10.1], "O88": [8.06, 0.0, 6.11], "O89": [4.23, 4.8, 7.29], "O90": [4.56, 1.55, 7.9], "O91": [9.47, 6.51, 9.5], "O92": [7.73, 9.19, 2.84], "O93": [9.84, 8.76, 0.91], "O94": [1.89, 6.07, 6.57], "O95": [9.52, 3.74, 4.58], "O97": [4.57, 7.78, 6.17], "O98": [6.16, 7.87, 8.8], "O100": [7.16, 2.8, 3.93], "O101": [7.1, 5.59, 6.21], "O102": [8.75, 9.31, 8.86], "O103": [1.92, 3.26, 7.1], "Ni106": [2.49, 4.55, 8.56]}}, {"charge": "+1", "unpaired_electrons": 3, "carriers": "some spread over the cell", "bonds_of_the_added_Ni": "O at 2.00, O at 2.03, O at 2.04, O at 2.06, O at 2.16 Å", "atoms_with_most_spin": [{"atom": "Ni106", "spin": 1.72}], "unpaired_electrons_tried_in_either_method": [1, 3], "starts": {"HSE06": 2, "r²SCAN": 23}, "largest_force_ev_per_angstrom": 0.012, "relaxed_positions_of_atoms_that_moved_over_0.15_angstrom": {"In1": [8.86, 1.63, 4.94], "In2": [5.27, 3.49, 8.5], "In4": [7.08, 4.11, 0.01], "In6": [8.57, 4.15, 2.75], "In7": [8.89, 1.51, -0.14], "In8": [5.3, 9.31, 7.34], "In9": [0.9, 8.67, 1.91], "In10": [1.41, 7.48, 5.07], "In13": [4.09, 6.31, 2.5], "In14": [6.85, 10.4, 4.5], "In16": [10.46, 0.43, 8.17], "In17": [8.91, 9.31, 6.76], "In18": [0.82, 5.39, 2.86], "In19": [6.1, 3.87, 5.34], "In20": [9.12, 5.77, 5.32], "In22": [3.76, 0.86, 5.91], "In23": [7.72, 6.58, 8.21], "In24": [7.13, 9.54, 10.13], "In26": [3.68, 3.42, 0.77], "In27": [8.88, 3.15, 8.07], "In28": [1.58, 9.75, 7.71], "In29": [0.23, 3.28, 5.85], "In30": [5.76, 9.19, 1.83], "In31": [3.52, 6.91, 7.64], "In32": [2.42, 1.71, 8.57], "In33": [6.09, 7.01, 4.95], "In34": [6.63, 1.34, 2.38], "In35": [3.12, 4.29, 5.52], "In36": [5.04, 0.65, 10.28], "In37": [8.39, 7.39, 1.87], "In38": [6.71, 0.8, 7.52], "In39": [2.09, 6.42, -0.03], "In40": [5.34, 6.61, 10.48], "In41": [-0.06, 6.18, 8.02], "O43": [2.64, 5.03, 1.57], "O44": [7.08, 8.78, 5.86], "O45": [6.06, 10.76, 8.76], "O46": [2.02, 0.31, 7.04], "O48": [1.37, 8.31, 10.93], "O49": [3.46, 6.09, 9.52], "O50": [8.2, 0.36, 3.42], "O51": [5.29, 4.95, 0.86], "O54": [11.32, 6.45, 1.1], "O55": [1.49, 3.89, 4.22], "O56": [8.43, 5.45, 1.03], "O57": [10.65, 10.4, 6.55], "O58": [6.99, 2.88, 7.11], "O59": [9.25, 7.24, 6.83], "O60": [6.52, 5.15, 9.32], "O61": [3.4, 3.25, 9.75], "O62": [7.93, 6.13, 3.59], "O63": [7.82, 11.2, 0.48], "O65": [4.69, 5.32, 4.36], "O67": [2.12, 7.26, 3.11], "O69": [6.9, 7.97, 0.44], "O71": [10.83, 6.44, 4.29], "O73": [10.0, 1.95, 6.76], "O75": [0.63, 8.02, 8.31], "O76": [5.36, 10.98, 6.0], "O77": [8.58, 1.06, 8.86], "O78": [7.87, 2.66, 1.35], "O81": [4.0, 7.66, 0.7], "O84": [10.03, 4.61, 7.03], "O86": [4.41, 2.67, 5.17], "O87": [8.99, 3.48, 10.1], "O88": [8.06, -0.01, 6.11], "O89": [4.22, 4.8, 7.29], "O90": [4.56, 1.55, 7.89], "O91": [9.47, 6.51, 9.5], "O92": [7.72, 9.19, 2.84], "O93": [9.84, 8.76, 0.9], "O94": [1.87, 6.06, 6.57], "O95": [9.52, 3.74, 4.58], "O97": [4.56, 7.78, 6.16], "O98": [6.16, 7.88, 8.8], "O100": [7.16, 2.8, 3.92], "O101": [7.1, 5.59, 6.21], "O102": [8.76, 9.32, 8.86], "O103": [1.91, 3.26, 7.1], "Ni106": [2.49, 4.55, 8.55]}}, {"charge": "0", "unpaired_electrons": 2, "carriers": "some spread over the cell", "bonds_of_the_added_Ni": "O at 2.00, O at 2.03, O at 2.05, O at 2.06, O at 2.15 Å", "atoms_with_most_spin": [{"atom": "Ni106", "spin": 1.71}], "unpaired_electrons_tried_in_either_method": [0, 2], "starts": {"HSE06": 2, "r²SCAN": 23}, "largest_force_ev_per_angstrom": 0.018, "relaxed_positions_of_atoms_that_moved_over_0.15_angstrom": {"In1": [8.86, 1.64, 4.94], "In2": [5.27, 3.49, 8.49], "In4": [7.07, 4.11, 0.01], "In6": [8.56, 4.15, 2.75], "In7": [8.89, 1.51, -0.14], "In8": [5.31, 9.31, 7.34], "In9": [0.9, 8.67, 1.91], "In10": [1.41, 7.48, 5.07], "In13": [4.09, 6.31, 2.5], "In14": [6.85, 10.39, 4.5], "In16": [10.45, 0.42, 8.18], "In17": [8.91, 9.32, 6.76], "In18": [0.82, 5.39, 2.86], "In19": [6.1, 3.87, 5.33], "In20": [9.12, 5.78, 5.32], "In22": [3.76, 0.86, 5.91], "In23": [7.72, 6.57, 8.2], "In24": [7.13, 9.54, 10.13], "In26": [3.68, 3.41, 0.77], "In27": [8.87, 3.16, 8.07], "In28": [1.58, 9.75, 7.7], "In29": [0.22, 3.27, 5.85], "In30": [5.77, 9.19, 1.83], "In31": [3.51, 6.91, 7.63], "In32": [2.42, 1.71, 8.58], "In33": [6.1, 7.01, 4.95], "In34": [6.63, 1.34, 2.38], "In35": [3.12, 4.29, 5.51], "In36": [5.04, 0.65, 10.29], "In37": [8.4, 7.39, 1.88], "In38": [6.71, 0.8, 7.52], "In39": [2.09, 6.42, -0.04], "In40": [5.34, 6.61, 10.48], "In41": [-0.06, 6.18, 8.02], "O43": [2.63, 5.03, 1.56], "O44": [7.07, 8.78, 5.86], "O45": [6.06, 10.76, 8.76], "O46": [2.02, 0.31, 7.04], "O48": [1.37, 8.31, 10.92], "O49": [3.46, 6.09, 9.52], "O50": [8.2, 0.36, 3.42], "O51": [5.28, 4.96, 0.87], "O54": [11.31, 6.46, 1.09], "O55": [1.48, 3.88, 4.22], "O56": [8.43, 5.45, 1.03], "O57": [10.65, 10.4, 6.55], "O58": [6.98, 2.88, 7.11], "O59": [9.26, 7.24, 6.83], "O60": [6.51, 5.15, 9.32], "O61": [3.4, 3.25, 9.75], "O62": [7.92, 6.13, 3.59], "O63": [7.81, 11.2, 0.48], "O65": [4.69, 5.32, 4.35], "O67": [2.12, 7.26, 3.11], "O69": [6.91, 7.97, 0.44], "O71": [10.82, 6.45, 4.28], "O73": [9.99, 1.95, 6.77], "O75": [0.64, 8.02, 8.31], "O76": [5.35, 10.98, 6.0], "O77": [8.57, 1.06, 8.86], "O78": [7.87, 2.66, 1.35], "O81": [4.0, 7.66, 0.7], "O84": [10.03, 4.61, 7.03], "O86": [4.41, 2.67, 5.16], "O87": [8.99, 3.48, 10.09], "O88": [8.06, -0.01, 6.11], "O89": [4.21, 4.81, 7.28], "O90": [4.55, 1.55, 7.89], "O91": [9.47, 6.51, 9.5], "O92": [7.72, 9.19, 2.84], "O93": [9.85, 8.77, 0.9], "O94": [1.87, 6.06, 6.57], "O95": [9.52, 3.74, 4.58], "O97": [4.56, 7.77, 6.16], "O98": [6.17, 7.88, 8.8], "O100": [7.15, 2.8, 3.92], "O101": [7.1, 5.59, 6.21], "O102": [8.76, 9.33, 8.86], "O103": [1.91, 3.26, 7.1], "Ni106": [2.49, 4.56, 8.54]}}]}